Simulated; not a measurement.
{"material": "amorphous Sr₀.₆La₀.₄O₀.₈₇N₀.₂₂ on GaN", "family": "amorphous insulators on GaN and silicon carbide", "design": {"channel": "GaN", "host": "Sr", "guest": "La", "share": 0.4, "nitrogen": 0.2}, "what": "one cell of amorphous Sr₀.₆La₀.₄O₀.₈₇N₀.₂₂", "formula": "La18Sr27N10O39", "method": "Quenched from the melt with the learned potential PET-MAD, which also gave the vibrations, and relaxed with its cell in r²SCAN (our DFT code). The gap with vibrations is from one snapshot, so its difference from the gap at rest is noisy. A gap is at Γ. It passes over one filled level for every 20 anions, and up to as many empty ones that are spread over fewer than ten atoms. The optical permittivity is from r²SCAN in VASP.", "check_against_measurements": {"summary": "Barriers for holes were compared with 18 photoemission values from three groups, mostly of simple oxides on GaN. A change of insulator within one group's values was 0.63 eV off, against 1.03 eV for predicting no change, but among the metal oxides alone it was hardly better than predicting no change. Barriers for electrons failed the same check (1.6 eV off, no better than no change), and oxynitrides, the interface's own dipole and the other properties are unchecked.", "properties": {"barrier for holes": {"bar": "missed, with an error in a change of 0.63 eV, where 0.5 was allowed and predicting no change gives 1.03", "least_change_taken_as_resolved": "0.65 eV"}}, "failed": {"barrier for electrons": "an error in a change of 1.63 eV, against a bar of 0.50 and 1.60 for predicting no change"}}, "known_limit": "Against 12 measured cases on GaN and SiC, ten of this method's conduction edges were within about 0.8 eV, as often high as low. MgO's was about 3 eV too low, and that of an oxide of Al and Ti 1.5 eV too high. So a change in the barrier for electrons between insulators was no better than predicting none.", "caveats": ["By our own rule, a cell is partly crystallised if its cations' strongest Bragg peak is over half a perfect crystal's. Glassy ones have 0.15 to 0.4 of it, and some lie between.", "The hybrid's gaps of these glasses can miss those of real films by about 2 eV either way. Silica's is 9.9 eV against a measured 8.9 (Afanas'ev and Stesmans, 2000), and MgO's barriers on GaN are 2.3 eV for holes and 0.1 for electrons, against a measured 1.2 and 2.8 (Supardan and colleagues, 2019)."], "quench_ps": 13.8, "partly_crystallised": false, "density_g_cm3": 4.802, "optical_permittivity_zz": 3.829, "gap_ev": {"r2scan": 1.255, "hse06": 1.918, "dielectric_dependent_pbe0": 2.686, "dielectric_dependent_pbe0_with_vibrations": 2.597}, "cations": {"La": {"anions_around": 5.222, "median_bond_angstrom": 2.424}, "Sr": {"anions_around": 4.889, "median_bond_angstrom": 2.533}}, "largest_force_left_ev_angstrom": 0.057, "structure_from_learned_potential": {"lattice_angstrom": [[12.654, 0.0, 0.0], [0.0, 12.654, 0.0], [0.0, 0.0, 12.654]], "sites_fractional": [["O", 0.338, 0.1993, 0.2098], ["La", 0.877, 0.7206, 0.6059], ["Sr", 0.6961, 0.9228, 0.7066], ["Sr", 0.3712, 0.4337, 0.6538], ["Sr", 0.9514, 0.7553, 0.928], ["Sr", 0.6789, 0.7191, 0.3791], ["O", 0.12, 0.068, 0.4757], ["O", 0.0035, 0.5636, 0.5553], ["La", 0.1378, 0.429, 0.4978], ["O", 0.0602, 0.6279, 0.8294], ["Sr", 0.7321, 0.8836, 0.1127], ["Sr", 0.4416, 0.6544, 0.7939], ["Sr", 0.9649, 0.954, 0.6948], ["N", 0.3259, 0.7754, 0.6549], ["O", 0.0558, 0.9021, 0.9968], ["La", 0.0979, 0.1786, 0.6142], ["O", 0.5873, 0.2771, 0.3438], ["La", 0.3931, 0.6691, 0.5151], ["Sr", 0.3876, 0.0789, 0.0645], ["O", 0.3819, 0.7123, 0.1013], ["O", 0.1269, 0.5068, 0.3189], ["O", 0.3785, 0.0105, 0.4524], ["N", 0.7205, 0.2766, 0.8272], ["Sr", 0.4963, 0.8435, 0.0011], ["La", 0.6176, 0.2177, 0.5124], ["N", 0.0527, 0.8026, 0.5812], ["Sr", 0.924, 0.2211, 0.2385], ["Sr", 0.7082, 0.6839, 0.8243], ["La", 0.7091, 0.4079, 0.2729], ["N", 0.2314, 0.3006, 0.6057], ["O", 0.2475, 0.0549, 0.7016], ["Sr", 0.2225, 0.8189, 0.054], ["O", 0.2967, 0.9417, 0.1833], ["La", 0.8587, 0.4533, 0.4981], ["La", 0.2561, 0.5872, 0.2061], ["O", 0.7427, 0.327, 0.5677], ["La", 0.9988, 0.2408, 0.931], ["O", 0.7477, 0.2533, 0.1624], ["N", 0.5088, 0.2831, 0.6527], ["La", 0.6602, 0.1094, 0.229], ["Sr", 0.972, 0.4819, 0.739], ["O", 0.8875, 0.3837, 0.3301], ["O", 0.3378, 0.9332, 0.9383], ["O", 0.5623, 0.4322, 0.1322], ["Sr", 0.9751, 0.4995, 0.1896], ["Sr", 0.1614, 0.0184, 0.8761], ["Sr", 0.7214, 0.3571, 0.0083], ["O", 0.5683, 0.9975, 0.1017], ["N", 0.2401, 0.5617, 0.5588], ["Sr", 0.363, 0.1549, 0.5852], ["Sr", 0.11, 0.6788, 0.4206], ["Sr", 0.1621, 0.5221, 0.9446], ["O", 0.765, 0.7298, 0.0017], ["Sr", 0.2545, 0.2832, 0.8228], ["La", 0.4137, 0.8167, 0.258], ["O", 0.7389, 0.8371, 0.5225], ["O", 0.5362, 0.0393, 0.6617], ["O", 0.5031, 0.5713, 0.6427], ["O", 0.0812, 0.3729, 0.857], ["N", 0.8267, 0.018, 0.2331], ["O", 0.9759, 0.3323, 0.6012], ["O", 0.1199, 0.6334, 0.0971], ["O", 0.8129, 0.0597, 0.6203], ["La", 0.1592, 0.6845, 0.6797], ["Sr", 0.2185, 0.9217, 0.5455], ["O", 0.5573, 0.8129, 0.8224], ["La", 0.1862, 0.272, 0.1323], ["La", 0.5356, 0.9434, 0.4964], ["La", 0.4443, 0.427, 0.9807], ["N", 0.0036, 0.133, 0.7841], ["La", 0.557, 0.1912, 0.7988], ["O", 0.6487, 0.0561, 0.4115], ["O", 0.3295, 0.4812, 0.8472], ["O", 0.4307, 0.2504, 0.926], ["Sr", 0.3991, 0.9261, 0.7571], ["O", 0.306, 0.4267, 0.1084], ["O", 0.5829, 0.5478, 0.914], ["Sr", 0.2441, 0.0695, 0.3193], ["O", 0.0135, 0.336, 0.1008], ["O", 0.7288, 0.5423, 0.3997], ["N", 0.8504, 0.8112, 0.7586], ["Sr", 0.6449, 0.4456, 0.6968], ["N", 0.29, 0.7137, 0.342], ["La", 0.8442, 0.2195, 0.6961], ["O", 0.0934, 0.1363, 0.2113], ["O", 0.7861, 0.5032, 0.1271], ["La", 0.6497, 0.6134, 0.0862], ["O", 0.1763, 0.184, 0.9708], ["O", 0.6188, 0.7561, 0.1968], ["Sr", 0.014, 0.9756, 0.1669], ["O", 0.8008, 0.56, 0.688], ["Sr", 0.4369, 0.3462, 0.2533], ["Sr", 0.8261, 0.9861, 0.4391], ["O", 0.5101, 0.7852, 0.4186]]}, "structure_after_r2scan": {"lattice_angstrom": [[12.137, 0.221, 0.177], [0.221, 12.869, -0.214], [0.177, -0.214, 12.476]], "sites_fractional": [["O", 0.3293, 0.2108, 0.2218], ["La", 0.8788, 0.721, 0.5887], ["Sr", 0.7009, 0.9251, 0.7168], ["Sr", 0.3653, 0.4166, 0.6502], ["Sr", 0.9522, 0.7644, 0.9161], ["Sr", 0.6939, 0.7283, 0.3611], ["O", 0.0635, 0.0432, 0.495], ["O", 0.0006, 0.5576, 0.5387], ["La", 0.1321, 0.4136, 0.4704], ["O", 0.066, 0.6249, 0.8261], ["Sr", 0.7398, 0.903, 0.1109], ["Sr", 0.4359, 0.6389, 0.804], ["Sr", 0.9726, 0.9564, 0.6633], ["N", 0.3229, 0.7531, 0.651], ["O", 0.0561, 0.9025, 0.9951], ["La", 0.1102, 0.1748, 0.6079], ["O", 0.5697, 0.2952, 0.3707], ["La", 0.4134, 0.6497, 0.5134], ["Sr", 0.3711, 0.0895, 0.0675], ["O", 0.4004, 0.7169, 0.0917], ["O", 0.186, 0.4416, 0.2865], ["O", 0.38, 0.986, 0.4363], ["N", 0.7305, 0.2801, 0.8414], ["Sr", 0.5039, 0.8567, 0.0012], ["La", 0.617, 0.2192, 0.5267], ["N", 0.0552, 0.7872, 0.5496], ["Sr", 0.902, 0.2414, 0.2389], ["Sr", 0.7143, 0.6811, 0.8206], ["La", 0.6654, 0.4319, 0.2798], ["N", 0.2572, 0.2668, 0.5087], ["O", 0.2452, 0.0334, 0.6857], ["Sr", 0.2192, 0.811, 0.063], ["O", 0.2494, 0.9446, 0.2017], ["La", 0.8373, 0.4621, 0.5046], ["La", 0.3052, 0.5768, 0.191], ["O", 0.7407, 0.3283, 0.5793], ["La", 0.011, 0.2352, 0.9276], ["O", 0.7163, 0.2845, 0.1661], ["N", 0.4988, 0.2632, 0.6865], ["La", 0.6445, 0.1296, 0.2274], ["Sr", 0.9833, 0.4775, 0.7315], ["O", 0.8861, 0.4072, 0.331], ["O", 0.3354, 0.9328, 0.941], ["O", 0.5104, 0.4921, 0.1682], ["Sr", 0.9607, 0.5104, 0.1891], ["Sr", 0.1613, 0.0101, 0.8723], ["Sr", 0.7699, 0.3786, 0.0143], ["O", 0.5676, 0.0161, 0.0946], ["N", 0.2487, 0.5393, 0.5387], ["Sr", 0.3796, 0.1266, 0.5904], ["Sr", 0.1223, 0.6622, 0.3979], ["Sr", 0.1686, 0.5187, 0.9444], ["O", 0.7582, 0.7432, 0.9976], ["Sr", 0.2834, 0.2798, 0.8536], ["La", 0.4062, 0.8316, 0.275], ["O", 0.7493, 0.8508, 0.5056], ["O", 0.5314, 0.0174, 0.6643], ["O", 0.4989, 0.5475, 0.6495], ["O", 0.0972, 0.3644, 0.8493], ["N", 0.8259, 0.0448, 0.2268], ["O", 0.9918, 0.3289, 0.5973], ["O", 0.1353, 0.6279, 0.1163], ["O", 0.7928, 0.0703, 0.6237], ["La", 0.1549, 0.6693, 0.6602], ["Sr", 0.2201, 0.9016, 0.5273], ["O", 0.5585, 0.8046, 0.8186], ["La", 0.1795, 0.2985, 0.1527], ["La", 0.5592, 0.939, 0.4904], ["La", 0.4647, 0.4132, 0.9932], ["N", 0.0098, 0.1282, 0.7742], ["La", 0.5759, 0.1745, 0.819], ["O", 0.648, 0.0713, 0.4085], ["O", 0.3502, 0.4681, 0.8479], ["O", 0.4478, 0.233, 0.9481], ["Sr", 0.3972, 0.9043, 0.7522], ["O", 0.2903, 0.4196, 0.0619], ["O", 0.5941, 0.5427, 0.9175], ["Sr", 0.2315, 0.0922, 0.3376], ["O", 0.9689, 0.3517, 0.0839], ["O", 0.7037, 0.5566, 0.4132], ["N", 0.8611, 0.8112, 0.745], ["Sr", 0.6427, 0.4367, 0.7295], ["N", 0.3063, 0.7026, 0.3365], ["La", 0.8511, 0.2213, 0.6978], ["O", 0.0839, 0.1674, 0.2305], ["O", 0.7636, 0.5295, 0.1459], ["La", 0.6238, 0.6382, 0.0876], ["O", 0.1841, 0.1743, 0.9811], ["O", 0.612, 0.7904, 0.1976], ["Sr", 0.0372, 0.0008, 0.1648], ["O", 0.8023, 0.5499, 0.6915], ["Sr", 0.3788, 0.3372, 0.349], ["Sr", 0.8446, 0.006, 0.4296], ["O", 0.5184, 0.7799, 0.4241]]}, "run_times": ["r²SCAN and HSE06 on the channel's crystal in our DFT code (4 atoms): 11 s on 16 vCPUs (Intel Xeon).", "melt, quench and vibrations of the glass with PET-MAD, 6 runs (94 atoms): 2,348 to 2,632 s each on 4 vCPUs (AMD EPYC).", "r²SCAN relaxation of the glass in our DFT code, 6 runs (94 atoms): 159 to 2,312 s each on 16 vCPUs (AMD EPYC, Intel Xeon).", "levels of the glass in our DFT code, once with HSE06 and twice with dielectric-dependent PBE0, 6 runs (94 atoms): 285 to 1,768 s each on 16 vCPUs (AMD EPYC, Intel Xeon).", "melt and quench of the insulator on the channel with PET-MAD, 10 runs (281 atoms): 845 to 4,415 s each on 16 vCPUs (AMD EPYC, Intel Xeon).", "r²SCAN relaxation of the stack in our DFT code, 10 runs (371 atoms): 680 to 1,372 s each on 16 vCPUs (AMD EPYC, Intel Xeon)."]}